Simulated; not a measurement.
{"formula": "BiMnO2Cl", "space_group": "P2_1/m", "property": "effective masses", "method": {"name": "r²SCAN+U+rVV10 without spin–orbit coupling or phonons, as the bare bands' conductivity masses, averaged over each edge's carriers at 300 K", "program": "The DFT code and BoltzTraP2 26.3.1"}, "notes": ["The layers lie in the bc plane.", "By the lengths of its bonds it only just counts as layered, so the mass within its layers needn't be that of separate sheets.", "A carrier's mass is the harmonic mean over directions.", "The distance to the next band is the least at one k-point, among the states within 0.1 eV of the edge.", "The masses are averaged over magnetic domains.", "Spin–orbit coupling on its heavy atoms can change the masses markedly.", "The moments are held in their order, which a real crystal may have lost at 300 K. Another order, even of nearly the same energy, can halve or double a heavy mass.", "Values are capped at 50 mₑ. A heavier mass is only rough, and the interpolation's noise can make it far too light.", "These masses can depend strongly on the U, and with the same U two codes differed by a quarter in one of our tests. Real carriers in such a crystal may hop as small polarons, which are left out.", "The remaining notes are on the crystal's structure and ground state.", "In our tests on oxides, the gap in r²SCAN with a U missed measured ones by 0.5 eV on average, and was about as often too wide as too narrow.", "With spin–orbit coupling a gap in r²SCAN+U+rVV10 is usually too narrow, so it needn't be nearer the real one than the gap without.", "r²SCAN+U+rVV10 can choose the wrong magnetic order, or give one to a crystal that really has none."], "caution": "Some of these results are doubtful; see the notes after them.", "values": {"electron_mass_mₑ": 0.81, "electron_masses_by_direction_mₑ": {"along b": 0.56, "along c": 0.85, "normal to the bc plane": 1.4}, "electron_mass_within_layers_mₑ": 0.67, "electron_density_of_states_mass_mₑ": 0.9, "effective_density_of_conduction_states_at_300_K_per_cm3": 2.1e+19, "distance_to_the_next_conduction_band_of_its_spin_eV": 0.32, "hole_mass_mₑ": 8.5, "hole_masses_by_direction_mₑ": {"along b": 5.2, "at 4° from c": 6.8, "at 4° from the normal to the bc plane": "over 50"}, "hole_mass_within_layers_mₑ": 5.9, "hole_density_of_states_mass_mₑ": 11, "effective_density_of_valence_states_at_300_K_per_cm3": 8.7e+20, "distance_to_the_next_valence_band_of_its_spin_eV": 0.13}, "structure": {"cell": {"a": 5.918, "b": 4.069, "c": 7.438, "beta": 81.51}, "sites": [["Bi", "2e", 0.2022, 0.25, 0.1025], ["Mn", "2e", 0.1301, 0.25, 0.6083], ["O", "2e", -0.0042, 0.25, 0.3607], ["O", "2e", 0.9623, 0.25, 0.8963], ["Cl", "2e", 0.5181, 0.25, 0.6895]], "relaxed_in": "r²SCAN+U+rVV10 (U = 1.7 eV on Mn)", "starting_structure": "a calculated one from the Alexandria database"}, "ground_state": {"method": "r²SCAN+U+rVV10", "program": "dft", "energy_above_hull_meV_per_atom": 29, "magnetic_order": "antiferromagnetic"}, "notes_on_the_results": {"notes": ["Holes: 5.20 mₑ along b, 6.84 at 4° from c and 61 at 4° from the normal to the bc plane, with a harmonic mean of 8.45. Within the layers the mass runs from 5.20 mₑ along b to 6.87 along c, with a harmonic mean of 5.92. Their density-of-states mass, with all bands and valleys, is 10.6 mₑ. At the edge's own wavevector, the next band of its spin lies 0.37 eV lower. Among the states within 0.1 eV of the edge, that vertical distance falls to about 0.13 eV.", "The magnetic cell is twice as large as the crystal's primitive cell. That folds the bands, so the next band can be the same one, brought from another wavevector.", "The remaining notes are on the crystal's structure and ground state.", "The crystal's relaxation moved far from the starting structure.", "In its magnetic order, a distortion strains the crystal by up to 0.2% and shifts atoms by up to 0.01 Å, which is averaged out in the structure that is given."], "on_the_method": {"known_error": "We have no test on magnets or on bands as narrow as its holes', whose masses depend strongly on the functional and the U, and whose real carriers often hop as small polarons."}}, "run_times": {"this_property": ["r²SCAN+U+rVV10 single point with band energies, 6 runs (20 atoms, 105 k-points, spin-polarised): from 17 s (bands at 1 k-point) to 96 s (bands at 269 k-points) on 16 vCPUs (Intel Xeon), summing to 6.0 min.", "BoltzTraP2, band interpolation and Boltzmann transport (20 atoms, 10 bands, 617 irreducible k-points): 11 s on 4 vCPUs (AMD EPYC).", "Together these used 97 vCPU-minutes."]}}